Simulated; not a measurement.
{"formula": "Cu3B7O13Br", "space_group": "F-43c", "property": "altermagnetism and spin splitting", "method": {"name": "r²SCAN+U (U = 3 eV on Cu)", "program": "dft", "known_error": "Its classing of a given order agreed with a second analysis for all 137 antiferromagnets in our tests, and r²SCAN overstated the largest splitting by 40% in the one metal that we set against photoemission (Yang et al., arXiv:2405.12575)."}, "notes": ["These values belong to the calculated collinear order, which may well not be the real one, and another order would have others.", "In the calculated order, spins are opposed in half of the Cu–Cu pairs at 4.23 Å and in all at 5.98 Å. The real crystal's pattern can be another.", "The remaining notes are on the crystal's structure and ground state.", "In our tests on ten oxides and oxychlorides of divalent Cu, the gap in r²SCAN with a U missed measured ones by 0.4 eV on average, and was from 1.0 too narrow to 0.4 too wide.", "r²SCAN+U can choose the wrong magnetic order, or give one to a crystal that really has none."], "caution": "The crystal's structure or ground state is in some doubt; see the notes after the results.", "values": {"is_altermagnet": true, "largest_spin_moment_within_a_sphere_μB": 0.77, "wave_type": "g", "mean_splitting_in_the_top_1_eV_of_filled_states_eV": 0.001, "mean_splitting_in_the_bottom_1_eV_of_empty_states_eV": 0.0, "largest_splitting_in_those_filled_states_eV": 0.006, "is_clearly_below_other_sorts_of_order": null, "best_other_order_less_best_altermagnet_meV_per_magnetic_atom": 1.8}, "structure": {"cell": {"a": 11.957}, "sites": [["Cu", "24c", 0, 0.25, 0.25], ["B", "24d", 0.25, 0, 0], ["B", "32e", 0.081, 0.081, 0.081], ["O", "8a", 0, 0, 0], ["O", "96h", 0.0174, 0.0991, 0.1803], ["Br", "8b", 0.25, 0.25, 0.25]], "relaxed_in": "r²SCAN+U (U = 3 eV on Cu)", "starting_structure": "a measured one from the Crystallography Open Database"}, "ground_state": {"method": "r²SCAN+U", "program": "dft", "energy_above_hull_meV_per_atom": 0, "magnetic_order": "antiferromagnetic"}, "notes_on_the_results": {"notes": ["It is an altermagnet, of g-wave type. No translation or inversion takes one spin's atoms to the other's, but a glide reflection does. So the two spins' bands are split, with a sign that changes across four surfaces through Γ. Of the orders that were searched, the best that isn't an altermagnet lies 1.8 meV per Cu higher. That compares the best order of each sort on the structure and k-points of the search's rougher runs, and so leaves out what each gains by relaxing. An order that alternates from cell to cell is no altermagnet. For each of the 3 distinct ways to double the cell, the one that is most like this order was also run, with no atom moved from this order's own relaxed structure. The lowest of those, which alternates across the (100) planes, lies 1.8 meV per Cu higher. The energy that is given for the best other order counts the lowest of the doubled cells too.", "The splittings leave out spin–orbit coupling, and are between each band and the same band of the other spin at its k-point. A mean splitting is over a mesh of 251 k-points that is skewed to keep off the planes where symmetry allows no splitting. The largest splitting found in the top 1 eV of the filled states is 0.006 eV, between −0.13 and −0.12 eV from the valence top, at a point near k = (0.76, 0.39, 0.2). Bands are paired in order of energy, which understates a splitting where they cross. Here k is in the reciprocal axes of the conventional cell.", "The remaining notes are on the crystal's structure and ground state.", "In rougher runs, whose k-points may differ, another magnetic order lies only 1.8 meV per Cu above the one that is given, and has a gap in r²SCAN+U that is about 0.4 eV narrower."]}, "run_times": {"this_property": ["r²SCAN+U single point with band energies (48 atoms, 5×5×5 k-mesh, bands at 125 k-points, spin-polarised): 2.4 min on 16 vCPUs (AMD EPYC).", "r²SCAN+U single point, 4 runs (spin-polarised): from 29 s (48 atoms, 4×4×4 k-mesh) to 86 s (96 atoms, 32 k-points) on 16 vCPUs (AMD EPYC), summing to 4.5 min.", "Together these used 1.9 vCPU-hours."]}}